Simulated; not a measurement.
{"formula": "CaNi2SiP", "space_group": "P4/nmm", "property": "orbital make-up of the electronic states", "method": {"name": "r²SCAN, with Löwdin's projections of the states", "program": "our DFT code", "known_error": "In our tests on 61 crystals, our DFT code and VASP agreed within 0.05 eV on a centre and 1 point on a share nine times in ten, but another choice of orbitals often changes a share by 10 to 60% of itself, and typically moves a centre by 0.1 eV, or by 0.3 for an early metal's d and 0.7 for a metal's p."}, "notes": ["Our DFT code projects the states on free atoms' orbitals, made orthogonal by Löwdin's method, and our own script averages over energy, so counts and shares are approximate.", "A shell's centre is the mean energy of the middle 80% of its filled states, over all its element's atoms, and its marks are the means around their 10% and 90% points. Its count includes its share of the bonds, so a formally empty shell has one too.", "Energies are from the Fermi level, and states are counted down to −12 eV, or −17 for Si 3p and P 3p. A shell may have gaps between its marks, so its centre is a mean and needn't be a level. Weight in a distant band can pull a mark far out, and the centre too.", "Densities of states are of both spins, and are converged to about 5%, except beside narrow peaks and in dips. Those at the Fermi level are averaged over about 0.1 eV, so beside a steep edge they take in its tail.", "The rest of the states lies in shells that aren't named, such as most elements' outer s, or in no orbital, as between the atoms. Most metals' empty p shells aren't projected on, so their neighbours' counts and shares take in part of that weight.", "The empty d shell of Ca is projected on for the shares, and not for the counts.", "The d shell of Ca is wide enough to take in part of the neighbours' states, so its weight at the Fermi level can be too high."], "structure": {"origin_choice": 2, "cell": {"a": 3.87, "c": 9.582}, "sites": [["Ca", "2c", 0.25, 0.25, 0.2447], ["Ni", "2a", 0.75, 0.25, 0], ["Ni", "2c", 0.25, 0.25, 0.6328], ["Si", "2b", 0.75, 0.25, 0.5], ["P", "2c", 0.25, 0.25, 0.8701]], "relaxed_in": "r²SCAN", "starting_structure": "a calculated one, made by putting other elements into a structure from the Materials Project or the Crystallography Open Database and relaxing it with the learned potential PET-OMat"}, "values": {"filled_shells": {"Ni 3d": {"electrons_per_atom": 8.9, "centre_eV": -2.33, "lower_mark_eV": -4.2, "upper_mark_eV": -0.9}, "Si 3p": {"electrons_per_atom": 3.2, "centre_eV": -3.86, "lower_mark_eV": null, "upper_mark_eV": -0.7}, "P 3p": {"electrons_per_atom": 4.2, "centre_eV": -4.26, "lower_mark_eV": -6.0, "upper_mark_eV": -0.9}}, "states_at_the_fermi_level_per_eV_per_atom": 0.53, "mean_states_per_eV_per_atom_in_ranges_from_the_fermi_level": {"−1.5 to 0 eV": 0.68, "−0.3 to 0 eV": 0.62, "0 to 0.3 eV": 0.44, "0 to 1.5 eV": 0.33}, "shares_at_the_fermi_level_percent": {"Ni 3d": 49, "P 3p": 19, "Ca 3d": 12, "Si 3p": 10, "the rest": 10}, "states_at_the_fermi_level_per_eV_per_atom_of_its_element": {"Ca 3d": 0.31, "Ni 3d": 0.65, "Si 3p": 0.27, "P 3p": 0.49}}, "ground_state": {"method": "r²SCAN", "program": "our DFT code", "energy_above_hull_meV_per_atom": 13, "magnetic_order": "none"}, "notes_on_the_results": {"notes": ["Part of Si 3p lies far down, among the s bands, which pull its lower mark down to −8.1 eV, so that isn't given as a value.", "Within 1.5 eV of the Fermi level the density of states, per eV and atom and averaged over about 0.1 eV, is highest (0.87) at the lower end of that range. Within 1.5 eV of the Fermi level it is lowest (0.21) at the upper end of that range."]}, "run_times": {"this_property": ["Our DFT code, r²SCAN single point with density of states, 2 runs (10 atoms, 324 k-points, 2,023-point k-mesh for the density of states): 13 to 15 s each on 16 vCPUs (AMD EPYC).", "Of these, the runs added for the analysis of the shells (methods run: r²SCAN) used 3.5 vCPU-minutes.", "Of these, the runs added for the analysis of the Fermi level (methods run: r²SCAN) used 4.0 vCPU-minutes.", "A calculation may also rest on runs that weren't added for it."]}}